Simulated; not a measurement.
{"formula": "CdSnSbAs", "space_group": "I2_12_12_1", "property": "Mössbauer parameters", "of": {"nucleus": "119Sn"}, "method": {"name": "r²SCAN+rVV10", "program": "dft", "known_error": "In our tests its isomer shifts missed 27 measured ones by 0.12 mm/s on average, and its splittings were typically a quarter off, and too large for tin(II)."}, "notes": ["The parameters are for atoms at rest. Velocities are for the γ ray of 23.87 keV. The splitting has the sign of eQVzz, for the excited level's tabulated quadrupole moment Q of −132 mb (Stone, IAEA, INDC(NDS)-0833, 2021).", "The isomer shift is against CaSnO₃ or SnO₂, from the density at the nucleus by a straight line that is fitted to the measured shifts of 27 sites. How well it ranks similar crystals hasn't been tested.", "Spin–orbit coupling is left out, which can move the gradients at and beside Sn and Sb. In our tests it moved some heavy elements' by next to nothing, and Bi's in Bi₂Se₃ by over half."], "caution": "The crystal's structure or ground state is in some doubt; see the notes after the results.", "values": {"sites": {"Sn": {"isomer_shift_mm_per_s": 1.9, "quadrupole_splitting_mm_per_s": 0.27, "Vzz_1e21_V_per_m2": -3.11, "asymmetry": 0.63, "Vzz_axis": "at 90° to its shortest bond (to As)"}}}, "structure": {"cell": {"a": 6.282, "b": 6.355, "c": 12.459}, "sites": [["Cd", "4c", 0, 0.25, 0.1119], ["Sn", "4c", 0, 0.25, 0.619], ["Sb", "4a", 0.758, 0, 0.25], ["As", "4b", 0.25, 0.9909, 0]], "relaxed_in": "r²SCAN+rVV10", "starting_structure": "a calculated one from the Open Quantum Materials Database"}, "ground_state": {"method": "r²SCAN+rVV10", "program": "dft", "energy_above_hull_meV_per_atom": 21, "magnetic_order": "none"}, "notes_on_the_results": {"notes": ["By Löwdin's projections, Sn's valence shell holds 1.35 s and 2.31 p electrons, of which the p orbital along the axis of Vzz holds 0.81 electrons, and the two across it 0.75 each on average. These counts move charge from anions to cations, so they compare only between sites with like neighbours, and to about 0.03 electron. In our tests an imbalance of under 0.2 electron followed the gradient poorly. In a few test crystals an s electron was worth about +3.6 mm/s of shift, and a p electron −0.4.", "The remaining notes are on the crystal's structure and ground state.", "The ground state's bands, in r²SCAN+rVV10, touch or overlap only slightly, and that functional can close a real gap."]}, "run_times": {"this_property": ["r²SCAN+rVV10 single point with electric field gradients, 2 runs (8 atoms): 29 s (768 k-points) and 34 s (1,600 k-points) on 16 vCPUs (AMD EPYC).", "r²SCAN+rVV10 single point (8 atoms, 360 k-points): 19 s on 16 vCPUs (AMD EPYC).", "Together these used 22 vCPU-minutes."]}}